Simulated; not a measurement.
{"formula": "Sr3GdSb3", "space_group": "Cc", "property": "Mössbauer parameters", "of": {"nucleus": "155Gd"}, "method": {"name": "r²SCAN+rVV10", "program": "dft", "known_error": "In our tests its isomer shifts missed 17 measured ones by 0.02 mm/s on average, of a range of 0.7."}, "notes": ["The parameters are for atoms at rest. Velocities are for the γ ray of 86.5 keV. The coupling is eQVzz, for the ground level's tabulated quadrupole moment Q of +1270 mb (Stone, IAEA, INDC(NDS)-0833, 2021).", "The isomer shift is against a source in SmPd₃, from the density at the nucleus by a straight line that is fitted to the measured shifts of 17 sites. Thirteen of those sites are in closely related silicides, and none is in an oxide. In our tests on three metals, Vzz was 0.4 to 1.6 times the measured one.", "Spin–orbit coupling is left out, which can move the gradients at and beside Gd and Sb. In our tests it moved some heavy elements' by next to nothing, and Bi's in Bi₂Se₃ by over half.", "The gradients are those of the magnetic state, whose order, uneven filling of the orbitals or slight distortion can give a site a gradient or an asymmetry that the structure's symmetry forbids.", "The remaining notes are on the crystal's structure and ground state.", "Without spin–orbit coupling, a narrow gap in r²SCAN+rVV10 of a compound of Sb, Te, Hg or Tl can be too wide as well as too narrow.", "With spin–orbit coupling a gap in r²SCAN+rVV10 is usually too narrow, so it needn't be nearer the real one than the gap without.", "r²SCAN+rVV10 can choose the wrong magnetic order, or give one to a crystal that really has none."], "values": {"sites": {"Gd": {"isomer_shift_mm_per_s": 0.51, "quadrupole_coupling_mm_per_s": -1.59, "Vzz_1e21_V_per_m2": -3.62, "asymmetry": 0.42, "Vzz_axis": "at 41° to its shortest bond (to Sb)"}}}, "structure": {"cell": {"a": 9.779, "b": 13.711, "c": 8.469, "beta": 124.89}, "sites": [["Sr", "4a", 0, 0.0005, 0], ["Sr", "4a", 0.1027, 0.2484, 0.2142], ["Sr", "4a", 0.3127, 0.181, 0.8472], ["Gd", "4a", 0.0655, 0.429, 0.8516], ["Sb", "4a", 0.2353, 0.3851, 0.6016], ["Sb", "4a", 0.3259, 0.0585, 0.4872], ["Sb", "4a", 0.4267, 0.3091, 0.2232]], "relaxed_in": "r²SCAN+rVV10", "starting_structure": "a guess, made by putting other elements into another crystal's structure, and relaxing or resizing it with learned potentials"}, "ground_state": {"method": "r²SCAN+rVV10", "program": "dft", "energy_above_hull_meV_per_atom": 0, "magnetic_order": "antiferromagnetic"}, "notes_on_the_results": {"notes": ["No hyperfine field is given, since in our tests at Eu and Gd its contact part was 3 to 8 times the whole measured field."]}, "run_times": {"this_property": ["r²SCAN+rVV10 single point with electric field gradients (14 atoms, 90 k-points, spin-polarised): 2.0 min on 16 vCPUs (Intel Xeon)."]}}